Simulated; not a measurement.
{"formula": "Na2Co(NO3)4", "space_group": "P2_1/c", "property": "magnetic ground state among collinear orders", "method": {"name": "r²SCAN+U (U = 2.3 eV on Co)", "program": "dft", "known_error": "On oxides and halides with a U in our tests, it told rightly whether a magnet has a net moment or is an antiferromagnet in 158 of 184, missed measured ordered moments by 0.3 μB on average, and gave an order to 10 of 11 that really have none. Its competing phases and elements may have used any of our builds. Put on one zero, their energies agreed within 0.13 meV per atom in nine of ten, but about one magnetic run in fifty ended in another state."}, "notes": ["The moments are spins alone, and a site's is that within a sphere whose radius is about 0.4 of its atom's shortest bond.", "A label such as O11 counts that element's sites, in the structure's order.", "This is the lowest state found from 14 collinear starts.", "In our tests on oxides, the gap in r²SCAN with a U missed measured ones by 0.5 eV on average, and was about as often too wide as too narrow."], "caution": "Some of these results are doubtful; see the notes after them.", "values": {"magnetic_order": "ferromagnetic", "kind_of_order_is_decided_in_this_method": false, "net_moment_μB_per_formula_unit": 3.0, "magnetisation_T": 0.15, "site_moments_μB": {"Co": 2.59, "O11": 0.03}}, "structure": {"cell": {"a": 10.651, "b": 7.686, "c": 15.487, "beta": 130.52}, "sites": [["Na", "4e", 0.1326, 0.1732, 0.1725], ["Na", "4e", 0.3332, 0.6605, 0.337], ["Co", "4e", 0.2719, 0.557, 0.0286], ["N", "4e", 0.0525, 0.0439, 0.3118], ["N", "4e", 0.1797, 0.721, 0.6101], ["N", "4e", 0.3439, 0.2307, 0.0944], ["N", "4e", 0.4729, 0.2309, 0.9039], ["O", "4e", 0.029, 0.5273, 0.8749], ["O", "4e", 0.0644, 0.6004, 0.2831], ["O", "4e", 0.1248, 0.6771, 0.5142], ["O", "4e", 0.1607, 0.6364, 0.6686], ["O", "4e", 0.1979, 0.0543, 0.3508], ["O", "4e", 0.2087, 0.2186, 0.5648], ["O", "4e", 0.263, 0.637, 0.1508], ["O", "4e", 0.3812, 0.1291, 0.9008], ["O", "4e", 0.3961, 0.0828, 0.1241], ["O", "4e", 0.3837, 0.7356, 0.0006], ["O", "4e", 0.4287, 0.153, 0.592], ["O", "4e", 0.4336, 0.1936, 0.3184]], "relaxed_in": "r²SCAN+U (U = 2.3 eV on Co)", "starting_structure": "a calculated one from the Materials Project"}, "ground_state": {"method": "r²SCAN+U", "program": "dft", "energy_above_hull_meV_per_atom": 0}, "notes_on_the_results": {"notes": ["The lowest orders that were compared lie within 1 meV per magnetic atom of each other, so in this method the crystal would order only below about 10 K, if at all, unless other pairs of spins couple more strongly.", "The magnetic order is undecided, since the lowest states are too close to rank with confidence. One of them has opposed spins and no net moment, and the values are for another.", "The electrons with a U may settle in several states, and this is the lowest that a search found in this cell."]}}